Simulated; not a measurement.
{"material": "BiOI on Mo₀.₅W₀.₅Se₂", "family": "stacked monolayers of unlike semiconductors", "design": {"first": "Mo0.5W0.5Se2", "second": "BiOI"}, "what": "The band offsets of one monolayer on another. The barrier for an electron is the second sheet's conduction edge less the first's, and for a hole the first's valence edge less the second's. Where a sheet's two faces are of different elements, the one named last faces the other sheet. A polar sheet's free structure may be given either way up. No sheet's stability was tested. Structures are Cartesian, in Å.", "method": "Each free sheet is relaxed in r²SCAN+rVV10 within its structure type, after a rough relaxation in PBEsol. Its band edges against the vacuum are HSE06's, with r²SCAN's shift by spin–orbit coupling. A slightly strained common cell, relaxed in r²SCAN+rVV10, adds the dipole that joining makes. It stands for a twisted or incommensurate stack, on which the spacing and binding depend. The sheets' mixing of states and screening of each other are left out, as are excitons, and an alloy is one ordered cell. All is in VASP, without spin polarisation.", "check_against_measurements": {"summary": "No barrier for electrons was scored against a measurement in this family. Five between dichalcogenides of Mo, W or Pt were missed by 0.07 eV on average (Baranowski 2017, Li 2021, Catanzaro 2023, Zhao 2024, Zhang 2025). The one that was found for another sheet, from MoS₂ into BN, is converted from two measurements for holes that disagree (Xing 2020, Huberich 2026), and the calculation is 1.3 eV under their mean. The barrier for holes failed its check, mostly through doubtful measurements that it missed by up to 2.8 eV, as from WSe₂ into SnS₂ (Zribi 2019). It was 0.4 to 0.5 eV too small into BN from three dichalcogenides (Ulstrup 2019, Sushko 2020, Magorrian 2022), and 0.4 too large from MoSe₂ into PbI₂ (Xiao 2020). From WS₂ into GaS it is 0.97 eV, against 0.58 for stoichiometric GaS and 0.92 for a sulphur-poor film (Lu 2021). The least change below is a guess from those misses. No binding energy was checked.", "properties": {"barrier for electrons": {"bar": "unchecked", "least_change_taken_as_resolved": "0.6 eV"}}, "failed": {"barrier for holes": "an error in a change of 1.12 eV, against a bar of 0.35 and 1.07 for predicting no change, mostly through three doubtful measurements among nine"}}, "first": {"name": "Mo0.5W0.5Se2", "formula": "MoWSe4", "structure_type": "trigonal prisms, with the metals ordered in a 2×2 cell", "edges_against_the_facing_vacuum_eV": {"r2SCAN": {"valence": -5.431, "conduction": -3.841}, "HSE06": {"valence": -5.625, "conduction": -3.689}, "HSE06_with_spin_orbit_shift": {"valence": -5.459, "conduction": -3.7}}, "edges_in_this_cell's_zone": ["K", "K"], "gap_eV": 1.759, "least_direct_gap_eV": 1.759, "vacuum_rise_from_far_to_facing_side_eV": -0.0, "before_relaxing": {"symbols": ["Se", "Mo", "Se", "Se", "Mo", "Se", "Se", "W", "Se", "Se", "W", "Se"], "cell": [[6.7072, 0.0, 0.0], [-3.3536, 5.808606, 0.0], [0.0, 0.0, 17.349461]], "positions": [[-0.0, 1.936202, 7.0], [0.0, 0.0, 8.674731], [-0.0, 1.936202, 10.349461], [-1.6768, 4.840505, 7.0], [-1.6768, 2.904303, 8.674731], [-1.6768, 4.840505, 10.349461], [3.3536, 1.936202, 7.0], [3.3536, 0.0, 8.674731], [3.3536, 1.936202, 10.349461], [1.6768, 4.840505, 7.0], [1.6768, 2.904303, 8.674731], [1.6768, 4.840505, 10.349461]]}, "relaxed": {"symbols": ["Se", "Mo", "Se", "Se", "Mo", "Se", "Se", "W", "Se", "Se", "W", "Se"], "cell": [[6.614551, 0.000337, 0.0], [-3.306984, 5.727864, 0.0], [0.0, 0.0, 17.327171]], "positions": [[0.001063, 1.909902, 7.0], [0.004813, 0.002779, 8.663585], [0.001063, 1.909902, 10.327171], [-1.652429, 4.773834, 7.0], [-1.648679, 2.866711, 8.663585], [-1.652429, 4.773834, 10.327171], [3.306635, 1.909087, 7.002465], [-0.004978, 5.72499, 8.663585], [3.306635, 1.909087, 10.324706], [1.653143, 4.773019, 7.002465], [1.648514, 2.861058, 8.663585], [1.653143, 4.773019, 10.324706]]}}, "second": {"name": "BiOI", "formula": "BiOI", "structure_type": "square, like PbFCl", "edges_against_the_facing_vacuum_eV": {"r2SCAN": {"valence": -6.579, "conduction": -4.633}, "HSE06": {"valence": -6.897, "conduction": -4.55}, "HSE06_with_spin_orbit_shift": {"valence": -6.764, "conduction": -4.75}}, "edges_in_this_cell's_zone": ["0.72 Å⁻¹ from Γ", "Γ"], "gap_eV": 2.015, "least_direct_gap_eV": 2.223, "vacuum_rise_from_far_to_facing_side_eV": 0.0, "before_relaxing": {"symbols": ["I", "Bi", "O", "O", "Bi", "I"], "cell": [[3.876, 0.0, 0.0], [0.0, 3.876, 0.0], [0.0, 0.0, 19.9368]], "positions": [[0.0, 1.938, 7.0], [1.938, 0.0, 8.76], [0.0, 0.0, 9.9684], [1.938, 1.938, 9.9684], [0.0, 1.938, 11.1768], [1.938, 0.0, 12.9368]]}, "relaxed": {"symbols": ["I", "Bi", "O", "O", "Bi", "I"], "cell": [[3.985618, 0.0, 0.0], [0.0, 3.985618, 0.0], [0.0, 0.0, 20.15676]], "positions": [[0.0, 1.992809, 7.0], [1.992809, 0.0, 8.855105], [0.0, 0.0, 10.07838], [1.992809, 1.992809, 10.07838], [0.0, 1.992809, 11.301655], [1.992809, 0.0, 13.15676]]}}, "alignment": "type II, with electrons in BiOI and holes in Mo₀.₅W₀.₅Se₂, 0.64 eV apart", "barriers_from_first_into_second_eV": {"electron": -1.117, "hole": 1.373}, "stack": {"principal_strains": [[0.022, 0.0022], [-0.0022, -0.0207]], "spacing_A": 3.647, "rigid_binding_meV_per_A2": 13.96, "rise_of_second_sheet_by_the_dipole_eV": -0.068, "before_relaxing": {"symbols": ["Se", "Mo", "Se", "Se", "Mo", "Se", "Se", "W", "Se", "Se", "W", "Se", "Se", "Mo", "Se", "Se", "Mo", "Se", "Se", "W", "Se", "Se", "W", "Se", "Se", "Mo", "Se", "Se", "Mo", "Se", "Se", "W", "Se", "Se", "W", "Se", "Se", "Mo", "Se", "Se", "Mo", "Se", "Se", "W", "Se", "Se", "W", "Se", "Se", "Mo", "Se", "Se", "Mo", "Se", "Se", "W", "Se", "Se", "W", "Se", "Se", "Mo", "Se", "Se", "Mo", "Se", "Se", "W", "Se", "Se", "W", "Se", "I", "Bi", "O", "O", "Bi", "I", "I", "Bi", "O", "O", "Bi", "I", "I", "Bi", "O", "O", "Bi", "I", "I", "Bi", "O", "O", "Bi", "I", "I", "Bi", "O", "O", "Bi", "I", "I", "Bi", "O", "O", "Bi", "I", "I", "Bi", "O", "O", "Bi", "I", "I", "Bi", "O", "O", "Bi", "I", "I", "Bi", "O", "O", "Bi", "I", "I", "Bi", "O", "O", "Bi", "I", "I", "Bi", "O", "O", "Bi", "I", "I", "Bi", "O", "O", "Bi", "I", "I", "Bi", "O", "O", "Bi", "I", "I", "Bi", "O", "O", "Bi", "I", "I", "Bi", "O", "O", "Bi", "I"], "cell": [[11.709631, 0.0, 0.0], [0.0, 19.885043, 0.0], [0.0, 0.0, 26.957931]], "positions": [[0.976943, 1.657087, 7.0], [0.00568, 0.0, 8.663585], [0.976943, 1.657087, 10.327171], [0.976943, 4.971261, 7.0], [0.00568, 3.314174, 8.663585], [0.976943, 4.971261, 10.327171], [3.90234, 0.0, 7.002465], [2.921189, 4.971261, 8.663585], [3.90234, 0.0, 10.324706], [3.90234, 3.314174, 7.002465], [2.921189, 1.657087, 8.663585], [3.90234, 3.314174, 10.324706], [0.976943, 8.285435, 7.0], [0.00568, 6.628348, 8.663585], [0.976943, 8.285435, 10.327171], [0.976943, 11.599609, 7.0], [0.00568, 9.942522, 8.663585], [0.976943, 11.599609, 10.327171], [3.90234, 6.628348, 7.002465], [2.921189, 11.599608, 8.663585], [3.90234, 6.628348, 10.324706], [3.90234, 9.942522, 7.002465], [2.921189, 8.285435, 8.663585], [3.90234, 9.942522, 10.324706], [0.976943, 14.913783, 7.0], [0.00568, 13.256696, 8.663585], [0.976943, 14.913783, 10.327171], [0.976943, 18.227957, 7.0], [0.00568, 16.57087, 8.663585], [0.976943, 18.227957, 10.327171], [3.90234, 13.256696, 7.002465], [2.921189, 18.227956, 8.663585], [3.90234, 13.256696, 10.324706], [3.90234, 16.57087, 7.002465], [2.921189, 14.913782, 8.663585], [3.90234, 16.57087, 10.324706], [6.831758, 4.971261, 7.0], [5.860496, 3.314174, 8.663585], [6.831758, 4.971261, 10.327171], [6.831758, 8.285435, 7.0], [5.860496, 6.628348, 8.663585], [6.831758, 8.285435, 10.327171], [9.757156, 3.314174, 7.002465], [8.776005, 8.285435, 8.663585], [9.757156, 3.314174, 10.324706], [9.757156, 6.628348, 7.002465], [8.776005, 4.971261, 8.663585], [9.757156, 6.628348, 10.324706], [6.831758, 11.599609, 7.0], [5.860496, 9.942522, 8.663585], [6.831758, 11.599609, 10.327171], [6.831758, 14.913783, 7.0], [5.860496, 13.256696, 8.663585], [6.831758, 14.913783, 10.327171], [9.757156, 9.942522, 7.002465], [8.776005, 14.913782, 8.663585], [9.757156, 9.942522, 10.324706], [9.757156, 13.256696, 7.002465], [8.776005, 11.599608, 8.663585], [9.757156, 13.256696, 10.324706], [6.831758, 18.227957, 7.0], [5.860496, 16.57087, 8.663585], [6.831758, 18.227957, 10.327171], [6.831758, 1.657087, 7.0], [5.860496, 0.0, 8.663585], [6.831758, 1.657087, 10.327171], [9.757156, 16.57087, 7.002465], [8.776005, 1.657087, 8.663585], [9.757156, 16.57087, 10.324706], [9.757156, 0.0, 7.002465], [8.776005, 18.227956, 8.663585], [9.757156, 0.0, 10.324706], [2.261605, 16.078035, 19.957931], [0.31, 14.08953, 18.102826], [0.31, 16.078035, 16.879551], [2.261605, 14.08953, 16.879551], [2.261605, 16.078035, 15.656276], [0.31, 14.08953, 13.801171], [6.164816, 16.078035, 19.957931], [4.213211, 14.08953, 18.102826], [4.213211, 16.078035, 16.879551], [6.164816, 14.08953, 16.879551], [6.164816, 16.078035, 15.656276], [4.213211, 14.08953, 13.801171], [10.068026, 16.078035, 19.957931], [8.116421, 14.08953, 18.102826], [8.116421, 16.078035, 16.879551], [10.068026, 14.08953, 16.879551], [10.068026, 16.078035, 15.656276], [8.116421, 14.08953, 13.801171], [2.261605, 12.101026, 19.957931], [0.31, 10.112522, 18.102826], [0.31, 12.101026, 16.879551], [2.261605, 10.112522, 16.879551], [2.261605, 12.101026, 15.656276], [0.31, 10.112522, 13.801171], [6.164816, 12.101026, 19.957931], [4.213211, 10.112522, 18.102826], [4.213211, 12.101026, 16.879551], [6.164816, 10.112522, 16.879551], [6.164816, 12.101026, 15.656276], [4.213211, 10.112522, 13.801171], [10.068026, 12.101026, 19.957931], [8.116421, 10.112522, 18.102826], [8.116421, 12.101026, 16.879551], [10.068026, 10.112522, 16.879551], [10.068026, 12.101026, 15.656276], [8.116421, 10.112522, 13.801171], [2.261605, 8.124017, 19.957931], [0.31, 6.135513, 18.102826], [0.31, 8.124017, 16.879551], [2.261605, 6.135513, 16.879551], [2.261605, 8.124017, 15.656276], [0.31, 6.135513, 13.801171], [6.164816, 8.124017, 19.957931], [4.21321, 6.135513, 18.102826], [4.21321, 8.124017, 16.879551], [6.164816, 6.135513, 16.879551], [6.164816, 8.124017, 15.656276], [4.21321, 6.135513, 13.801171], [10.068026, 8.124017, 19.957931], [8.116421, 6.135513, 18.102826], [8.116421, 8.124017, 16.879551], [10.068026, 6.135513, 16.879551], [10.068026, 8.124017, 15.656276], [8.116421, 6.135513, 13.801171], [2.261605, 4.147009, 19.957931], [0.31, 2.158504, 18.102826], [0.31, 4.147009, 16.879551], [2.261605, 2.158504, 16.879551], [2.261605, 4.147009, 15.656276], [0.31, 2.158504, 13.801171], [6.164816, 4.147009, 19.957931], [4.21321, 2.158504, 18.102826], [4.21321, 4.147009, 16.879551], [6.164816, 2.158504, 16.879551], [6.164816, 4.147009, 15.656276], [4.21321, 2.158504, 13.801171], [10.068026, 4.147009, 19.957931], [8.116421, 2.158504, 18.102826], [8.116421, 4.147009, 16.879551], [10.068026, 2.158504, 16.879551], [10.068026, 4.147009, 15.656276], [8.116421, 2.158504, 13.801171], [2.261605, 0.17, 19.957931], [0.31, 18.066539, 18.102826], [0.31, 0.17, 16.879551], [2.261605, 18.066539, 16.879551], [2.261605, 0.17, 15.656276], [0.31, 18.066539, 13.801171], [6.164816, 0.17, 19.957931], [4.213211, 18.066539, 18.102826], [4.21321, 0.17, 16.879551], [6.164816, 18.066539, 16.879551], [6.164816, 0.17, 15.656276], [4.213211, 18.066539, 13.801171], [10.068026, 0.17, 19.957931], [8.116421, 18.066539, 18.102826], [8.116421, 0.17, 16.879551], [10.068026, 18.066539, 16.879551], [10.068026, 0.17, 15.656276], [8.116421, 18.066539, 13.801171]]}, "relaxed": {"symbols": ["Se", "Mo", "Se", "Se", "Mo", "Se", "Se", "W", "Se", "Se", "W", "Se", "Se", "Mo", "Se", "Se", "Mo", "Se", "Se", "W", "Se", "Se", "W", "Se", "Se", "Mo", "Se", "Se", "Mo", "Se", "Se", "W", "Se", "Se", "W", "Se", "Se", "Mo", "Se", "Se", "Mo", "Se", "Se", "W", "Se", "Se", "W", "Se", "Se", "Mo", "Se", "Se", "Mo", "Se", "Se", "W", "Se", "Se", "W", "Se", "Se", "Mo", "Se", "Se", "Mo", "Se", "Se", "W", "Se", "Se", "W", "Se", "I", "Bi", "O", "O", "Bi", "I", "I", "Bi", "O", "O", "Bi", "I", "I", "Bi", "O", "O", "Bi", "I", "I", "Bi", "O", "O", "Bi", "I", "I", "Bi", "O", "O", "Bi", "I", "I", "Bi", "O", "O", "Bi", "I", "I", "Bi", "O", "O", "Bi", "I", "I", "Bi", "O", "O", "Bi", "I", "I", "Bi", "O", "O", "Bi", "I", "I", "Bi", "O", "O", "Bi", "I", "I", "Bi", "O", "O", "Bi", "I", "I", "Bi", "O", "O", "Bi", "I", "I", "Bi", "O", "O", "Bi", "I", "I", "Bi", "O", "O", "Bi", "I", "I", "Bi", "O", "O", "Bi", "I"], "cell": [[11.709631, 0.0, 0.0], [0.0, 19.885043, 0.0], [0.0, 0.0, 27.165441]], "positions": [[0.980336, 1.656791, 7.000247], [0.002438, 19.884613, 8.65111], [0.987386, 1.65256, 10.295885], [0.977273, 4.970733, 7.000863], [0.003538, 3.312786, 8.653432], [0.985777, 4.965439, 10.303591], [3.903842, 0.000152, 7.003096], [2.913947, 4.971966, 8.645781], [3.90313, 0.002097, 10.301783], [3.904548, 3.314704, 7.001932], [2.918027, 1.657842, 8.649304], [3.90129, 3.321189, 10.295225], [0.97496, 8.28524, 7.001129], [0.004724, 6.627459, 8.656421], [0.984682, 8.283876, 10.309519], [0.97579, 11.599948, 7.001051], [0.005084, 9.942803, 8.657125], [0.985148, 11.603922, 10.30702], [3.905494, 6.628631, 7.000427], [2.91204, 11.599081, 8.644037], [3.899075, 6.633621, 10.285631], [3.905657, 9.942414, 7.0], [2.91086, 8.285592, 8.643064], [3.898472, 9.940524, 10.282994], [0.978768, 14.91412, 7.000425], [0.004122, 13.258008, 8.655026], [0.986549, 14.919715, 10.299272], [0.981437, 18.228016, 7.000078], [0.002903, 16.571834, 8.65185], [0.987978, 18.229563, 10.293695], [3.904928, 13.256361, 7.00124], [2.919187, 18.227787, 8.65035], [3.899996, 13.249606, 10.290327], [3.904121, 16.570491, 7.002675], [2.915907, 14.913093, 8.647844], [3.902381, 16.56557, 10.299491], [6.83839, 4.971252, 7.00475], [5.857273, 3.314366, 8.652062], [6.830825, 4.967733, 10.309561], [6.838285, 8.285438, 7.005242], [5.859554, 6.628645, 8.653732], [6.832047, 8.284647, 10.314217], [9.756098, 3.314324, 7.011723], [8.770137, 8.285501, 8.660156], [9.761429, 3.316181, 10.309987], [9.75751, 6.628463, 7.011679], [8.770334, 4.971688, 8.660694], [9.762882, 6.62969, 10.306444], [6.838307, 11.599617, 7.005034], [5.860119, 9.942432, 8.654111], [6.831586, 11.602323, 10.312365], [6.838443, 14.913766, 7.004359], [5.858406, 13.256465, 8.652937], [6.82975, 14.917261, 10.306516], [9.757844, 9.942491, 7.011634], [8.770341, 14.913272, 8.661188], [9.763419, 9.942027, 10.305327], [9.756869, 13.25652, 7.011674], [8.770218, 11.599392, 8.660336], [9.762217, 13.254748, 10.308172], [6.838559, 18.22792, 7.003851], [5.856243, 16.57062, 8.651298], [6.82805, 18.228883, 10.302371], [6.838548, 1.657086, 7.004038], [5.855718, 5.1e-05, 8.650791], [6.828675, 1.65427, 10.304022], [9.755363, 16.570717, 7.011615], [8.770378, 1.657333, 8.661758], [9.760625, 16.5693, 10.311835], [9.754939, 3.4e-05, 7.011624], [8.770382, 18.227843, 8.661939], [9.759857, 0.000469, 10.31321], [2.261594, 16.078636, 20.164879], [0.308938, 14.090272, 18.296858], [0.311063, 16.076179, 17.070625], [2.25959, 14.090493, 17.042153], [2.26232, 16.077252, 15.819865], [0.303376, 14.079331, 13.950529], [6.163886, 16.078555, 20.164963], [4.214071, 14.088999, 18.295684], [4.21278, 16.078616, 17.070842], [6.166034, 14.090998, 17.04316], [6.164982, 16.076205, 15.817336], [4.216342, 14.100833, 13.95473], [10.067738, 16.078335, 20.16492], [8.116294, 14.089753, 18.296377], [8.114603, 16.076517, 17.07089], [10.067501, 14.088296, 17.044066], [10.066588, 16.079169, 15.817534], [8.11921, 14.08813, 13.943234], [2.262186, 12.100516, 20.164533], [0.30808, 10.11301, 18.296743], [0.311432, 12.100817, 17.069953], [2.259659, 10.111721, 17.042036], [2.259298, 12.101278, 15.82011], [0.306358, 10.109612, 13.941314], [6.163968, 12.100714, 20.164604], [4.212896, 10.111402, 18.295235], [4.213227, 12.102869, 17.070726], [6.166263, 10.111425, 17.043538], [6.166593, 12.099548, 15.818926], [4.218142, 10.116131, 13.966911], [10.0679, 12.100552, 20.165223], [8.117376, 10.112357, 18.296138], [8.113787, 12.101621, 17.070377], [10.067784, 10.113092, 17.043688], [10.068102, 12.103224, 15.815623], [8.114564, 10.112189, 13.941631], [2.262053, 8.123889, 20.164524], [0.308762, 6.134941, 18.295973], [0.31166, 8.12526, 17.070669], [2.259149, 6.134195, 17.042565], [2.258371, 8.124231, 15.819738], [0.305056, 6.143705, 13.944497], [6.163963, 8.123979, 20.164595], [4.213031, 6.135203, 18.295576], [4.212712, 8.12281, 17.070158], [6.166326, 6.133404, 17.043521], [6.166842, 8.124189, 15.818994], [4.217633, 6.12665, 13.96229], [10.067797, 8.124487, 20.164883], [8.117141, 6.13482, 18.295942], [8.114854, 8.124386, 17.070624], [10.068576, 6.136119, 17.043298], [10.068719, 8.123807, 15.815588], [8.11642, 6.136872, 13.942168], [2.261845, 4.146851, 20.16535], [0.309342, 2.158563, 18.295651], [0.31187, 4.148013, 17.071127], [2.260463, 2.159055, 17.042606], [2.260635, 4.14726, 15.819087], [0.301176, 2.166594, 13.956784], [6.163782, 4.146845, 20.165441], [4.213576, 2.159523, 18.295738], [4.212145, 4.146368, 17.070686], [6.165341, 2.158335, 17.04314], [6.165631, 4.148833, 15.817148], [4.215294, 2.148824, 13.947575], [10.067851, 4.146965, 20.164755], [8.115572, 2.158707, 18.295763], [8.114059, 4.147428, 17.071219], [10.067688, 2.161599, 17.043619], [10.067893, 4.145328, 15.816788], [8.122356, 2.159384, 13.94528], [2.261543, 0.170087, 20.164717], [0.309462, 18.066583, 18.295938], [0.310714, 0.169291, 17.071868], [2.26191, 18.067507, 17.042151], [2.263335, 0.17018, 15.819213], [0.299871, 18.063281, 13.960665], [6.164296, 0.170381, 20.165096], [4.213775, 18.067134, 18.295883], [4.212388, 0.170205, 17.06856], [6.164993, 18.067992, 17.042758], [6.164534, 0.170205, 15.816249], [4.214565, 18.070265, 13.943127], [10.068146, 0.169404, 20.164478], [8.11501, 18.066761, 18.296256], [8.116113, 0.169675, 17.071706], [10.06677, 18.064816, 17.044507], [10.066729, 0.168985, 15.818685], [8.124094, 18.066005, 13.946372]]}}, "run_times": ["r²SCAN+rVV10 relaxation of a free sheet in VASP, on 5×5 k-points (12 atoms): 2,702 s on 16 vCPUs (Intel Xeon).", "r²SCAN and HSE06 bands of a free sheet in VASP, on 6×6 k-points (12 atoms): 463 s on 60 vCPUs (Intel Xeon).", "r²SCAN bands of a free sheet with spin–orbit coupling in VASP, on 6×6 k-points (12 atoms): 241 s on 60 vCPUs (Intel Xeon).", "r²SCAN+rVV10 relaxation of a free sheet in VASP, on 8×8 k-points (6 atoms): 801 s on 16 vCPUs (AMD EPYC).", "r²SCAN and HSE06 bands of a free sheet in VASP, on 12×12 k-points (6 atoms): 904 s on 16 vCPUs (AMD EPYC).", "r²SCAN bands of a free sheet with spin–orbit coupling in VASP, on 24×24 k-points (6 atoms): 662 s on 16 vCPUs (AMD EPYC).", "r²SCAN+rVV10 search for the stack's spacing in VASP, on 2×2 k-points (162 atoms): 9,371 s on 60 vCPUs (AMD EPYC).", "r²SCAN+rVV10 relaxation of the stack in VASP, on 2×2 k-points, 2 runs (162 atoms): 4,352 to 7,902 s each on 60 vCPUs (Intel Xeon).", "r²SCAN+rVV10 energy and dipole of the stack in VASP, on 2×2 k-points (162 atoms): 6,766 s on 60 vCPUs (AMD EPYC).", "r²SCAN+rVV10 energy and dipole of the stack's lower sheet in VASP, on 2×2 k-points (72 atoms): 2,734 s on 60 vCPUs (AMD EPYC).", "r²SCAN+rVV10 energy and dipole of the stack's upper sheet in VASP, on 2×2 k-points (90 atoms): 3,358 s on 60 vCPUs (AMD EPYC)."]}